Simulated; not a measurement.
{"material": "Os(0001) on TaB(101) (CrB structure)", "family": "metal films on borides", "design": {"metal": "Os(0001)", "substrate": "TaB(101)"}, "interface": "Os(0001) on TaB(101) (CrB structure)", "metal_structure": "hcp", "model": "A clean film on a clean face, at 0 K. It is strained to a common cell with at least six of its atoms to a layer, and never to a smaller one or a multiple of that, even where the two lattices match, so it usually meets the face at many different sites. The work of adhesion is the work to part them, or twice the metal's surface energy if that is less. The contact angle follows from it by the Young–Dupré equation.", "method": "r²SCAN+rVV10 with PAW at 450 eV, in the DFT code. The learned potential PET-MAD searched for the face's reconstruction and the film's placing, and DFT relaxed the lowest that it found, with the ceramic's lower half held and the film's outer layers rigid. There is no dipole correction. Each material's crystal and surface energy, and an insulator's band edges, were calculated once beforehand, and aren't among this design's timed runs.", "check_against_measurements": {"summary": "The work of adhesion was compared with published wetting, mostly read at second hand (Samsonov 1973, Passerone 2006 and 2007, and others). Nearly all is of liquid drops, whose works were divided by 0.78, the median ratio of the liquids' measured tensions to the calculated surface energies. On 18 pairs, changes were 1.21 J/m² off, against 1.36 for predicting none. All 18 were calculated to wet fully, though 13 were measured at over 90°, perhaps on oxidised faces. Each value is then twice the metal's surface energy, whatever the substrate. With one disputed pair, Cu on TiB₂, the method is no better than predicting no change. The height is unchecked. Those pairs are all on TiB₂, ZrB₂ and HfB₂, so the other borides are unchecked, as are films of Sb, Bi and compounds.", "properties": {"work of adhesion": {"bar": "missed, with an error in a change of 1.21 J/m² where at most 0.45 was allowed, and 55% of signs right where 80% were needed", "least_change_taken_as_resolved": "1.3 J/m²"}}}, "work_of_adhesion_J_per_m2": 5.17, "work_to_part_J_per_m2": 5.17, "work_to_part_before_sides_relax_J_per_m2": 6.75, "work_to_part_by_PET_MAD_J_per_m2": 4.52, "given_back_as_sides_relax_J_per_m2": {"film": 1.08, "ceramic": 0.5}, "contact_angle_degrees": 65, "metal_surface_energy_J_per_m2": 3.64, "ceramic_surface_energy_mean_of_both_faces_J_per_m2": 3.74, "first_layer_above_highest_ceramic_atom_angstrom": 1.7, "first_layer_to_nearest_ceramic_atom": {"Os–Ta": {"least_angstrom": 2.58, "mean_angstrom": 2.71, "film_atoms": 6, "film_atoms_near_the_least": 5, "near_means_within_angstrom": 0.35}, "Os–B": {"least_angstrom": 2.26, "mean_angstrom": 2.45, "film_atoms": 6, "film_atoms_near_the_least": 5, "near_means_within_angstrom": 0.35}}, "in_the_top_angstrom_of_a_cell_of_the_bare_face": "4 B and 2 Ta", "area_angstrom2": 39.4, "film_principal_strains": [0.058, -0.0395], "angle_as_laid_between_film_shortest_in_plane_bond_and_face_shortest_repeat_degrees": 32.5, "k_mesh": [6, 3, 1], "crystals": ["TaB is indexed in Cmcm, with a = 3.272 Å, b = 8.666 Å, c = 3.150 Å, as DFT relaxed it. It started from the Crystallography Open Database's entry 2310099, which PET-MAD relaxed first."], "structure_relaxed_by_PET_MAD": {"cell_angstrom": [[4.542, 0.0, 0.0], [0.0, 8.666, 0.0], [0.0, 0.0, 27.235]], "elements": ["Ta", "Ta", "B", "B", "Ta", "Ta", "B", "B", "Ta", "B", "Ta", "B", "Ta", "Ta", "B", "B", "Ta", "Ta", "B", "B", "Ta", "Ta", "B", "B", "Ta", "Ta", "B", "B", "Ta", "Ta", "B", "B", "Os", "Os", "Os", "Os", "Os", "Os", "Os", "Os", "Os", "Os", "Os", "Os", "Os", "Os", "Os", "Os", "Os", "Os", "Os", "Os", "Os", "Os", "Os", "Os"], "positions_angstrom": [[0.65, 5.607, 5.518], [2.921, 7.39, 5.521], [0.67, 8.063, 5.5], [2.941, 4.934, 5.5], [1.836, 1.223, 6.586], [4.107, 3.11, 6.587], [1.848, 3.743, 6.371], [4.12, 0.589, 6.371], [0.726, 7.393, 7.738], [0.72, 4.866, 7.72], [2.997, 5.606, 7.738], [2.991, 8.133, 7.721], [4.168, 1.262, 8.835], [1.897, 3.072, 8.835], [4.168, 3.812, 8.835], [1.897, 0.522, 8.835], [0.785, 5.608, 10.028], [3.054, 7.387, 10.004], [0.792, 8.113, 10.003], [3.063, 4.885, 10.023], [1.971, 1.229, 11.093], [4.25, 3.11, 11.117], [1.992, 3.864, 11.09], [4.251, 0.465, 11.06], [3.147, 5.591, 12.446], [0.877, 7.385, 12.396], [3.146, 8.132, 12.246], [0.874, 4.874, 12.313], [4.363, 1.253, 13.2], [2.089, 3.02, 13.215], [4.389, 3.737, 13.432], [2.133, 0.542, 13.375], [3.07, 6.982, 15.237], [5.354, 5.564, 14.51], [2.971, 9.926, 15.374], [5.335, 8.386, 15.168], [3.088, 12.949, 15.293], [5.247, 11.378, 15.378], [3.745, 8.452, 17.406], [6.002, 7.018, 17.394], [3.706, 11.435, 17.461], [5.974, 9.899, 17.455], [3.749, 5.681, 17.417], [5.99, 12.899, 17.425], [2.995, 7.063, 19.579], [5.266, 5.619, 19.579], [2.995, 9.952, 19.579], [5.266, 8.507, 19.579], [2.995, 12.84, 19.579], [5.266, 11.396, 19.579], [3.752, 8.507, 21.735], [6.023, 7.063, 21.735], [3.752, 11.396, 21.735], [6.023, 9.952, 21.735], [3.752, 5.619, 21.735], [6.023, 12.84, 21.735]]}, "structure_relaxed_by_DFT": {"cell_angstrom": [[4.542, 0.0, 0.0], [0.0, 8.666, 0.0], [0.0, 0.0, 27.235]], "elements": ["Ta", "Ta", "B", "B", "Ta", "Ta", "B", "B", "Ta", "B", "Ta", "B", "Ta", "Ta", "B", "B", "Ta", "Ta", "B", "B", "Ta", "Ta", "B", "B", "Ta", "Ta", "B", "B", "Ta", "Ta", "B", "B", "Os", "Os", "Os", "Os", "Os", "Os", "Os", "Os", "Os", "Os", "Os", "Os", "Os", "Os", "Os", "Os", "Os", "Os", "Os", "Os", "Os", "Os", "Os", "Os"], "positions_angstrom": [[0.65, 5.607, 5.518], [2.921, 7.39, 5.521], [0.67, 8.063, 5.5], [2.941, 4.934, 5.5], [1.836, 1.223, 6.586], [4.107, 3.11, 6.587], [1.848, 3.743, 6.371], [4.12, 0.589, 6.371], [0.726, 7.393, 7.738], [0.72, 4.866, 7.72], [2.997, 5.606, 7.738], [2.991, 8.133, 7.721], [4.168, 1.262, 8.835], [1.897, 3.072, 8.835], [4.168, 3.812, 8.835], [1.897, 0.522, 8.835], [0.782, 5.606, 10.027], [3.053, 7.385, 10.009], [0.793, 8.111, 10.014], [3.062, 4.894, 10.039], [1.982, 1.23, 11.077], [4.263, 3.112, 11.106], [2.003, 3.858, 11.078], [4.264, 0.459, 11.05], [3.143, 5.584, 12.45], [0.87, 7.391, 12.416], [3.144, 8.132, 12.257], [0.862, 4.878, 12.333], [4.356, 1.253, 13.17], [2.091, 3.041, 13.209], [4.407, 3.74, 13.445], [2.139, 0.55, 13.379], [3.106, 6.976, 15.211], [5.39, 5.654, 14.54], [3.015, 9.948, 15.37], [5.36, 8.429, 15.157], [3.134, 12.914, 15.246], [5.285, 11.273, 15.368], [3.763, 8.416, 17.384], [6.028, 6.99, 17.336], [3.735, 11.436, 17.432], [5.995, 9.879, 17.436], [3.762, 5.654, 17.389], [6.012, 12.85, 17.402], [3.014, 7.036, 19.514], [5.285, 5.592, 19.514], [3.014, 9.925, 19.514], [5.285, 8.48, 19.514], [3.014, 12.814, 19.514], [5.285, 11.369, 19.514], [3.771, 8.48, 21.67], [6.042, 7.036, 21.67], [3.771, 11.369, 21.67], [6.042, 9.925, 21.67], [3.771, 5.592, 21.67], [6.042, 12.814, 21.67]]}, "run_times": ["search of a film's placings with PET-MAD (56 atoms): 39 s on 16 vCPUs (AMD EPYC).", "r²SCAN+rVV10 relaxation of a slab, 5 runs (24 to 56 atoms): 32 to 363 s each on 16 vCPUs (Intel Xeon)."]}